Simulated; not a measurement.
{"formula": "BaAuF6", "space_group": "C2/m", "property": "electric field gradients and quadrupole couplings", "method": {"name": "r²SCAN", "program": "dft", "known_error": "These runs use the DFT code's usual PAW data, as the ground state did."}, "notes": ["The gradients are for atoms at rest. Vzz is the tensor's principal value of largest size. A coupling is the size of eQVzz/h, for the isotope's tabulated quadrupole moment Q (Stone, IAEA, INDC(NDS)-0833, 2021). A site's number counts its element's sites in the structure's order.", "Spin–orbit coupling is left out, which can move the gradients at and beside Au. In our tests it moved some heavy elements' by next to nothing, and Bi's in Bi₂Se₃ by over half.", "The gradients are those of the magnetic state, whose order, uneven filling of the orbitals or slight distortion can give a site a gradient or an asymmetry that the structure's symmetry forbids. Where it makes a site's atoms differ, the largest is given. An NQR line leaves out the hyperfine field of that order, which would split it.", "The remaining notes are on the crystal's structure and ground state.", "r²SCAN can choose the wrong magnetic order, or give one to a crystal that really has none."], "caution": "The crystal's structure or ground state is in some doubt; see the notes after the results.", "values": {"sites": {"Ba": {"Vzz_1e21_V_per_m2": -18.8, "asymmetry": 0.49, "isotope": "137Ba", "quadrupole_coupling_size_MHz": 108, "highest_NQR_line_MHz": 55.9}, "Au": {"Vzz_1e21_V_per_m2": -10.9, "asymmetry": 0.0, "Vzz_axis": "at 89° to its shortest bond (to F)", "isotope": "197Au", "quadrupole_coupling_size_MHz": 144, "highest_NQR_line_MHz": 71.8}, "F1": {"Vzz_1e21_V_per_m2": 15.2, "asymmetry": 0.05}, "F2": {"Vzz_1e21_V_per_m2": 24.4, "asymmetry": 0.02}}}, "structure": {"cell": {"a": 8.297, "b": 5.627, "c": 6.051, "beta": 103.25}, "sites": [["Ba", "2a", 0, 0, 0], ["Au", "2d", 0, 0.5, 0.5], ["F", "4i", 0.3349, 0, 0.1541], ["F", "8j", 0.1068, 0.2563, 0.3619]], "relaxed_in": "r²SCAN", "starting_structure": "a calculated one from the Alexandria database"}, "ground_state": {"method": "r²SCAN", "program": "dft", "energy_above_hull_meV_per_atom": 113, "magnetic_order": "antiferromagnetic", "kind_of_order_is_decided_in_this_method": false}, "notes_on_the_results": {"notes": ["By Löwdin's projections in the DFT code, Au's d orbitals hold 8.53 electrons, and dxy + dx²−y² − (dxz + dyz)/2 − dz² is −0.49, with z along the axis of Vzz. These counts move charge from anions to cations, so they compare only between sites with like neighbours, and to about 0.03 electron. A positive imbalance makes Vzz more positive, but uneven p orbitals, which aren't counted, often outweigh it.", "The gradient at Au is less sure than the known error says. Those of linear gold(I) were 11 to 38% too small, and those of square-planar gold(III) up to 1.9 mm/s off, most of all where the measured one is near zero.", "The remaining notes are on the crystal's structure and ground state.", "The crystal's relaxation moved far from the starting structure.", "Another structure of this formula, one from OQMD in space group P-1, lies 90 meV per atom below the crystal.", "The magnetic order is undecided, since the lowest states are too close to rank with confidence.", "The gap depends on the order: in r²SCAN and on the same k-points, another state, with a net moment of 1.0 μB per formula unit, has a gap that is 0.16 eV narrower.", "Without a U, the gap in r²SCAN of a compound with moments on an open d shell can be several times too narrow."]}, "run_times": {"this_property": ["r²SCAN single point with electric field gradients (16 atoms, 144 k-points, spin-polarised): 2.8 min on 4 vCPUs (Intel Xeon).", "r²SCAN single point (16 atoms, 144 k-points, spin-polarised): 36 s on 16 vCPUs (AMD EPYC).", "Together these used 21 vCPU-minutes."]}}